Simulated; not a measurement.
{"material": "Ba₀.₅Pb₀.₅HfO₃/Ba₀.₅Pb₀.₅SnO₃ on Ba₀.₅Pb₀.₅HfO₃(001)", "family": "junctions of perovskite oxides", "design": {"substrate": "Ba0.5Pb0.5HfO3", "face": "001", "first": "Ba0.5Pb0.5HfO3", "second": "Ba0.5Pb0.5SnO3"}, "junction": "Ba₀.₅Pb₀.₅HfO₃/Ba₀.₅Pb₀.₅SnO₃ on Ba₀.₅Pb₀.₅HfO₃(001)", "structure": "perovskite", "substrate": "Ba₀.₅Pb₀.₅HfO₃", "face": "(001)", "method": {"program": "dft", "version": "0.2.0 for most permittivities and relaxations of superlattices", "settings": "PAW at 520 eV. Each layer is relaxed in r²SCAN as a strained bulk crystal. Its band edges are those of a dielectric-dependent hybrid, which is PBE0 with its share of exact exchange set once to the inverse of the layer's electronic permittivity in r²SCAN. r²SCAN adds the shifts from a finer k-mesh and from spin–orbit coupling. The potentials at the atoms of an r²SCAN superlattice line up the two layers, whose middles are held while the interfaces relax, and the barriers are the mean of its two interfaces'."}, "check_against_measurements": {"summary": "The barrier for holes was compared with five measured junctions (Schafranek et al., 2011; Treske et al., 2015; Baniecki et al., 2017; Kim et al., 2019; Hoffmann et al., 2026), which are too few for a verdict. Two of the five are photoemission values that their authors think 0.3 and 0.4 eV too small, and two more junctions were left out since laboratories disagree. Its mean error was 0.58 eV in a value, more than the measured values' mean size of 0.34 eV, and 0.43 eV in a change between two junctions, which beats predicting no change (0.73 eV) only through one of the five. Two barriers calculated as 1.1 eV were measured as 0.16 and 0.30 eV, and one calculated as −0.54 eV as 0.15 eV. HSE06, which hadn't been chosen beforehand, did better on the same five, with 0.37 eV in a value and 0.16 eV in a change. The barrier for electrons did worse than predicting no change, with a mean error of 1.2 eV on six junctions, whose values were derived from valence offsets and gaps, or from tunnelling fits that their authors call underestimates (Kim et al., 2017 and 2019; Cho et al., 2021). Alloys and the gaps are unchecked.", "properties": {"barrier for holes": {"bar": "missed, with too few cases, an error in a change of 0.43 eV, against a bar of 0.35 and 0.73 for predicting no change, and an error in a value of 0.58 eV, against a bar of 0.17", "least_change_taken_as_resolved": "0.75 eV"}}, "failed": {"barrier for electrons": "an error in a change of 0.83 eV, against a bar of 0.13 and 0.27 for predicting no change"}}, "warnings": "An alloy is one small ordered cell, the interfaces are undoped, and the atoms don't vibrate. Whether a layer could be grown, or would relax its strain, separate or take another structure, is untested. Each bulk layer keeps a centre of inversion, so a ferroelectric is calculated unpolarised. The superlattice's free planes can polarise. In five junctions with a titanate, barring their moves in the plane changed the r²SCAN line-up by up to 0.05 eV. Relaxed in the DFT code's r²SCAN, eleven alloys' lattice constants lay from 0.1% below to 0.8% above the interpolated ones, so an alloy's strains can be out by that much. Two B cations in equal amounts are in rock-salt order, whose gap may be far from a random alloy's. The layers share an AO plane at one interface and a BO₂ plane at the other, and the barriers are the mean of the two. Those planes leave no charge even where the cations' valences differ, so any electron gas is left out.", "definitions": "The barrier for electrons is the second layer's conduction edge less the first's, and that for holes is the first's valence edge less the second's. Of the four methods, the last is the result, and the only one that the check against measurements speaks of. The substrate only sets the lattice in the plane. Strain is positive under tension, against a lattice that in an alloy is interpolated linearly between calculated ones.", "barriers_from_the_first_layer_into_the_second_eV": {"r²SCAN": {"electrons": -2.52, "holes": 0.376}, "HSE06": {"electrons": -2.695, "holes": 0.568}, "dielectric-dependent hybrid": {"electrons": -2.711, "holes": 0.56}, "that hybrid with spin–orbit coupling": {"electrons": -2.137, "holes": 0.573}}, "calculated_alignment": "staggered (type II)", "layers": [{"material": "Ba₀.₅Pb₀.₅HfO₃", "is_an_ordered_model_of_an_alloy": true, "strains_along_the_cell_vectors_in_the_plane_percent": [0.0, 0.0], "principal_strains_in_the_plane_percent": [0.0, 0.0], "strain_along_the_growth_percent": 0.48, "mean_bonds_A": {"Hf–O": 2.087}, "mean_B_O_B_angles_degrees": {"in the plane": 169.5, "across the plane": 165.3}, "electronic_permittivity_r2scan": 4.97, "share_of_exact_exchange": 0.201, "orbitals_of_the_edges_r2scan": {"valence": {"O 2p": 0.79, "Pb 6s": 0.201}, "conduction": {"O 2s": 0.02, "O 2p": 0.037, "Hf 5d": 0.765, "Pb 6p": 0.173}}, "gap_eV": {"r²SCAN": 3.998, "HSE06": 4.745, "dielectric-dependent hybrid": 5.075, "that hybrid with spin–orbit coupling": 4.485}, "structure_before_relaxing_A": {"symbols": ["O", "O", "O", "O", "O", "O", "O", "O", "O", "O", "O", "O", "Hf", "Hf", "Hf", "Hf", "Ba", "Pb", "Ba", "Pb"], "cell": [[5.861, 0.0, 0.0], [0.0, 5.861, 0.0], [0.0, 0.0, 8.288]], "positions": [[1.318725, 1.611775, -0.207218], [4.249225, 1.318725, 0.207218], [1.611775, 4.542275, -0.207218], [4.542275, 4.249225, 0.207218], [0.293025, 0.0, 2.072], [2.637475, 2.9305, 2.072], [1.318725, 1.611775, 4.351218], [4.249225, 1.318725, 3.936782], [1.611775, 4.542275, 4.351218], [4.542275, 4.249225, 3.936782], [-0.293025, 0.0, 6.216], [3.223525, 2.9305, 6.216], [0.0, 0.0, 0.0], [2.9305, 2.9305, 0.0], [0.0, 0.0, 4.144], [2.9305, 2.9305, 4.144], [2.9305, 0.0, 2.072], [0.0, 2.9305, 2.072], [2.9305, 0.0, 6.216], [0.0, 2.9305, 6.216]]}, "structure_after_relaxing_A": {"symbols": ["O", "O", "O", "O", "O", "O", "O", "O", "O", "O", "O", "O", "Hf", "Hf", "Hf", "Hf", "Ba", "Pb", "Ba", "Pb"], "cell": [[5.861, 0.0, 0.0], [0.0, 5.861, 0.0], [0.0, 0.0, 8.32805]], "positions": [[1.369817, 1.560698, 8.142281], [4.288241, 1.357711, 0.002124], [1.572759, 4.503289, 8.325926], [4.491183, 4.300302, 0.185769], [0.128019, 0.235033, 2.082012], [2.692966, 2.805257, 2.082012], [1.369817, 1.560698, 4.349794], [4.288241, 1.357711, 4.161901], [1.572759, 4.503289, 4.166149], [4.491183, 4.300302, 3.978256], [5.732981, -0.235033, 6.246037], [3.168034, 3.055743, 6.246037], [0.0, -0.0, 0.0], [2.9305, 2.9305, 0.0], [0.0, -0.0, 4.164025], [2.9305, 2.9305, 4.164025], [2.967177, -0.037215, 2.082012], [0.162294, 2.766347, 2.082012], [2.893823, 0.037215, 6.246037], [-0.162294, 3.094653, 6.246037]]}}, {"material": "Ba₀.₅Pb₀.₅SnO₃", "is_an_ordered_model_of_an_alloy": true, "strains_along_the_cell_vectors_in_the_plane_percent": [1.03, 1.03], "principal_strains_in_the_plane_percent": [1.03, 1.03], "strain_along_the_growth_percent": -0.46, "mean_bonds_A": {"Sn–O": 2.072}, "mean_B_O_B_angles_degrees": {"in the plane": 171.9, "across the plane": 164.7}, "electronic_permittivity_r2scan": 4.9, "share_of_exact_exchange": 0.204, "orbitals_of_the_edges_r2scan": {"valence": {"O 2p": 0.852, "Pb 6s": 0.136}, "conduction": {"O 2s": 0.171, "O 2p": 0.173, "Sn 5s": 0.614, "Ba 6s": 0.011, "Pb 6s": 0.026}}, "gap_eV": {"r²SCAN": 1.853, "HSE06": 2.617, "dielectric-dependent hybrid": 2.924, "that hybrid with spin–orbit coupling": 2.922}, "structure_before_relaxing_A": {"symbols": ["O", "O", "O", "O", "O", "O", "O", "O", "O", "O", "O", "O", "Sn", "Sn", "Sn", "Sn", "Ba", "Pb", "Ba", "Pb"], "cell": [[5.861, 0.0, 0.0], [0.0, 5.861, 0.0], [0.0, 0.0, 8.152511]], "positions": [[1.318725, 1.611775, -0.203834], [4.249225, 1.318725, 0.203834], [1.611775, 4.542275, -0.203834], [4.542275, 4.249225, 0.203834], [0.29302, 0.0, 2.038128], [2.63748, 2.9305, 2.038128], [1.318725, 1.611775, 4.28009], [4.249225, 1.318725, 3.872422], [1.611775, 4.542275, 4.28009], [4.542275, 4.249225, 3.872422], [-0.29302, 0.0, 6.114383], [3.22352, 2.9305, 6.114383], [0.0, 0.0, 0.0], [2.9305, 2.9305, 0.0], [0.0, 0.0, 4.076256], [2.9305, 2.9305, 4.076256], [2.9305, 0.0, 2.038128], [0.0, 2.9305, 2.038128], [2.9305, 0.0, 6.114383], [0.0, 2.9305, 6.114383]]}, "structure_after_relaxing_A": {"symbols": ["O", "O", "O", "O", "O", "O", "O", "O", "O", "O", "O", "O", "Sn", "Sn", "Sn", "Sn", "Ba", "Pb", "Ba", "Pb"], "cell": [[5.861, 0.0, 0.0], [0.0, 5.861, 0.0], [0.0, 0.0, 8.165257]], "positions": [[1.395296, 1.535377, 7.994308], [4.328876, 1.398227, 4e-05], [1.532124, 4.462773, 8.165217], [4.465704, 4.325623, 0.170948], [0.125971, 0.243796, 2.041314], [2.686639, 2.80454, 2.041314], [1.395296, 1.535377, 4.253577], [4.328876, 1.398227, 4.082588], [1.532124, 4.462773, 4.082668], [4.465704, 4.325623, 3.91168], [5.735029, -0.243796, 6.123942], [3.174361, 3.05646, 6.123942], [-0.0, 0.0, 0.0], [2.9305, 2.9305, 0.0], [-0.0, 0.0, 4.082628], [2.9305, 2.9305, 4.082628], [2.954909, -0.025187, 2.041314], [0.139024, 2.790249, 2.041314], [2.906091, 0.025187, 6.123942], [-0.139024, 3.070751, 6.123942]]}}], "superlattice": {"thicknesses_A": {"Ba₀.₅Pb₀.₅HfO₃": 22.9, "Ba₀.₅Pb₀.₅SnO₃": 26.5}, "atoms_held": [1, 3, 6, 8, 11, 14, 17, 20, 23, 26, 29, 31, 34, 36, 39, 42, 45, 48, 51, 53, 56, 59, 63, 66, 70, 73, 76, 79, 82, 85, 89, 92, 95, 98, 102, 105, 108, 111, 115, 118], "structure_before_relaxing_A": {"symbols": ["O", "O", "O", "O", "O", "O", "O", "O", "O", "O", "O", "O", "O", "O", "O", "O", "O", "O", "O", "O", "O", "O", "O", "O", "O", "O", "O", "O", "O", "O", "O", "O", "O", "Hf", "Hf", "Hf", "Hf", "Hf", "Hf", "Hf", "Hf", "Hf", "Hf", "Hf", "Ba", "Ba", "Ba", "Pb", "Pb", "Pb", "Ba", "Ba", "Pb", "Pb", "Pb", "O", "O", "O", "O", "O", "O", "O", "O", "O", "O", "O", "O", "O", "O", "O", "O", "O", "O", "O", "O", "O", "O", "O", "O", "O", "O", "O", "O", "O", "O", "O", "O", "O", "O", "O", "O", "O", "O", "O", "Sn", "Sn", "Sn", "Sn", "Sn", "Sn", "Sn", "Sn", "Sn", "Sn", "Sn", "Sn", "Sn", "Ba", "Ba", "Ba", "Pb", "Pb", "Pb", "Ba", "Ba", "Ba", "Ba", "Pb", "Pb", "Pb"], "cell": [[5.861, 0.0, 0.0], [0.0, 5.861, 0.0], [0.0, 0.0, 49.439223]], "positions": [[1.369817, 1.560698, 49.253454], [1.369817, 1.560698, 8.142281], [1.369817, 1.560698, 16.470331], [4.288241, 1.357711, 8.330174], [4.288241, 1.357711, 16.658224], [1.572759, 4.503289, 49.437099], [1.572759, 4.503289, 8.325926], [1.572759, 4.503289, 16.653976], [4.491183, 4.300302, 8.513819], [4.491183, 4.300302, 16.841869], [0.128019, 0.235033, 2.082012], [0.128019, 0.235033, 10.410062], [0.128019, 0.235033, 18.738112], [2.692966, 2.805257, 2.082012], [2.692966, 2.805257, 10.410062], [2.692966, 2.805257, 18.738112], [1.369817, 1.560698, 4.349794], [1.369817, 1.560698, 12.677844], [1.369817, 1.560698, 21.005894], [4.288241, 1.357711, 4.161901], [4.288241, 1.357711, 12.489951], [4.288241, 1.357711, 20.818001], [1.572759, 4.503289, 4.166149], [1.572759, 4.503289, 12.494199], [1.572759, 4.503289, 20.822249], [4.491183, 4.300302, 3.978256], [4.491183, 4.300302, 12.306306], [4.491183, 4.300302, 20.634356], [5.732981, 5.625967, 6.246037], [5.732981, 5.625967, 14.574087], [3.168034, 3.055743, 6.246037], [3.168034, 3.055743, 14.574087], [3.168034, 3.055743, 22.902137], [-0.0, -0.0, 0.0], [-0.0, -0.0, 8.32805], [-0.0, -0.0, 16.6561], [2.9305, 2.9305, 8.32805], [2.9305, 2.9305, 16.6561], [-0.0, -0.0, 4.164025], [-0.0, -0.0, 12.492075], [-0.0, -0.0, 20.820125], [2.9305, 2.9305, 4.164025], [2.9305, 2.9305, 12.492075], [2.9305, 2.9305, 20.820125], [2.967177, 5.823785, 2.082012], [2.967177, 5.823785, 10.410062], [2.967177, 5.823785, 18.738112], [0.162294, 2.766347, 2.082012], [0.162294, 2.766347, 10.410062], [0.162294, 2.766347, 18.738112], [2.893823, 0.037215, 6.246037], [2.893823, 0.037215, 14.574087], [5.698706, 3.094653, 6.246037], [5.698706, 3.094653, 14.574087], [5.698706, 3.094653, 22.902137], [1.395296, 1.535377, 24.772503], [1.395296, 1.535377, 32.93776], [1.395296, 1.535377, 41.103017], [4.328876, 1.398227, 24.943492], [4.328876, 1.398227, 33.108749], [4.328876, 1.398227, 41.274006], [4.328876, 1.398227, 4e-05], [1.532124, 4.462773, 24.943412], [1.532124, 4.462773, 33.108669], [1.532124, 4.462773, 41.273926], [4.465704, 4.325623, 25.1144], [4.465704, 4.325623, 33.279657], [4.465704, 4.325623, 41.444914], [4.465704, 4.325623, 0.170948], [0.125971, 0.243796, 26.984766], [0.125971, 0.243796, 35.150023], [0.125971, 0.243796, 43.31528], [2.686639, 2.80454, 26.984766], [2.686639, 2.80454, 35.150023], [2.686639, 2.80454, 43.31528], [1.395296, 1.535377, 29.197029], [1.395296, 1.535377, 37.362286], [1.395296, 1.535377, 45.527543], [4.328876, 1.398227, 29.02604], [4.328876, 1.398227, 37.191297], [4.328876, 1.398227, 45.356554], [1.532124, 4.462773, 29.02612], [1.532124, 4.462773, 37.191377], [1.532124, 4.462773, 45.356634], [4.465704, 4.325623, 28.855132], [4.465704, 4.325623, 37.020389], [4.465704, 4.325623, 45.185646], [5.735029, 5.617204, 22.902137], [5.735029, 5.617204, 31.067394], [5.735029, 5.617204, 39.232651], [5.735029, 5.617204, 47.397908], [3.174361, 3.05646, 31.067394], [3.174361, 3.05646, 39.232651], [3.174361, 3.05646, 47.397908], [0.0, -0.0, 24.943452], [0.0, -0.0, 33.108709], [0.0, -0.0, 41.273966], [2.9305, 2.9305, 24.943452], [2.9305, 2.9305, 33.108709], [2.9305, 2.9305, 41.273966], [2.9305, 2.9305, 0.0], [0.0, -0.0, 29.02608], [0.0, -0.0, 37.191337], [0.0, -0.0, 45.356594], [2.9305, 2.9305, 29.02608], [2.9305, 2.9305, 37.191337], [2.9305, 2.9305, 45.356594], [2.954909, 5.835813, 26.984766], [2.954909, 5.835813, 35.150023], [2.954909, 5.835813, 43.31528], [0.139024, 2.790249, 26.984766], [0.139024, 2.790249, 35.150023], [0.139024, 2.790249, 43.31528], [2.906091, 0.025187, 22.902137], [2.906091, 0.025187, 31.067394], [2.906091, 0.025187, 39.232651], [2.906091, 0.025187, 47.397908], [5.721976, 3.070751, 31.067394], [5.721976, 3.070751, 39.232651], [5.721976, 3.070751, 47.397908]]}, "structure_after_relaxing_A": {"symbols": ["O", "O", "O", "O", "O", "O", "O", "O", "O", "O", "O", "O", "O", "O", "O", "O", "O", "O", "O", "O", "O", "O", "O", "O", "O", "O", "O", "O", "O", "O", "O", "O", "O", "Hf", "Hf", "Hf", "Hf", "Hf", "Hf", "Hf", "Hf", "Hf", "Hf", "Hf", "Ba", "Ba", "Ba", "Pb", "Pb", "Pb", "Ba", "Ba", "Pb", "Pb", "Pb", "O", "O", "O", "O", "O", "O", "O", "O", "O", "O", "O", "O", "O", "O", "O", "O", "O", "O", "O", "O", "O", "O", "O", "O", "O", "O", "O", "O", "O", "O", "O", "O", "O", "O", "O", "O", "O", "O", "O", "Sn", "Sn", "Sn", "Sn", "Sn", "Sn", "Sn", "Sn", "Sn", "Sn", "Sn", "Sn", "Sn", "Ba", "Ba", "Ba", "Pb", "Pb", "Pb", "Ba", "Ba", "Ba", "Ba", "Pb", "Pb", "Pb"], "cell": [[5.861, 0.0, 0.0], [0.0, 5.861, 0.0], [0.0, 0.0, 49.439223]], "positions": [[1.467206, 1.477485, 49.319084], [1.369817, 1.560698, 8.142281], [1.369711, 1.560659, 16.473734], [4.288241, 1.357711, 8.330174], [4.286103, 1.356548, 16.657716], [1.486666, 4.407412, 49.461713], [1.572759, 4.503289, 8.325926], [1.573612, 4.50514, 16.654649], [4.491183, 4.300302, 8.513819], [4.492233, 4.299096, 16.841088], [0.114538, 0.211895, 2.087564], [0.128019, 0.235033, 10.410062], [0.122792, 0.230986, 18.740531], [2.697388, 2.819892, 2.083247], [2.692966, 2.805257, 10.410062], [2.697893, 2.808567, 18.74045], [1.361249, 1.572444, 4.335568], [1.369817, 1.560698, 12.677844], [1.390195, 1.53953, 20.986338], [4.278835, 1.353846, 4.164203], [4.288241, 1.357711, 12.489951], [4.306325, 1.377011, 20.810231], [1.57992, 4.515567, 4.172412], [1.572759, 4.503289, 12.494199], [1.552722, 4.484481, 20.811591], [4.496515, 4.297381, 3.993794], [4.491183, 4.300302, 12.306306], [4.46, 4.330783, 20.642444], [5.734716, 5.630667, 6.247653], [5.732981, 5.625967, 14.574087], [3.161957, 3.0539, 6.242941], [3.168034, 3.055743, 14.574087], [3.141968, 3.042924, 22.904869], [0.002987, -0.007475, 0.021565], [0.0, 0.0, 8.32805], [-0.001463, 0.000925, 16.655614], [2.9305, 2.9305, 8.32805], [2.929658, 2.931748, 16.655621], [-0.003183, 0.002701, 4.169085], [0.0, 0.0, 12.492075], [-0.000958, -0.003133, 20.813418], [2.931692, 2.936869, 4.16727], [2.9305, 2.9305, 12.492075], [2.932747, 2.930911, 20.813399], [2.956738, 5.833839, 2.087545], [2.967177, 5.823785, 10.410062], [2.963802, 5.827087, 18.736268], [0.165488, 2.764488, 2.055528], [0.162294, 2.766347, 10.410062], [0.160347, 2.76874, 18.758603], [2.892845, 0.039478, 6.248073], [2.893823, 0.037215, 14.574087], [5.700845, 3.096737, 6.23599], [5.698706, 3.094653, 14.574087], [5.730738, 3.060266, 22.973961], [1.354828, 1.574976, 24.764941], [1.395296, 1.535377, 32.93776], [1.397004, 1.533252, 41.10646], [4.306191, 1.376177, 24.934878], [4.328876, 1.398227, 33.108749], [4.33083, 1.398201, 41.273623], [4.383849, 1.465312, 0.028186], [1.553638, 4.484467, 24.933937], [1.532124, 4.462773, 33.108669], [1.533829, 4.463086, 41.271485], [4.502666, 4.288138, 25.106087], [4.465704, 4.325623, 33.279657], [4.464605, 4.327533, 41.442206], [4.387957, 4.397064, 0.166454], [0.126426, 0.241868, 26.980064], [0.125971, 0.243796, 35.150023], [0.123855, 0.240099, 43.315889], [2.687347, 2.803954, 26.980088], [2.686639, 2.80454, 35.150023], [2.690778, 2.80648, 43.314463], [1.396569, 1.533588, 29.193071], [1.395296, 1.535377, 37.362286], [1.363025, 1.572842, 45.519841], [4.32924, 1.396574, 29.024], [4.328876, 1.398227, 37.191297], [4.312921, 1.385038, 45.359398], [1.533642, 4.461943, 29.024485], [1.532124, 4.462773, 37.191377], [1.566079, 4.492557, 45.359458], [4.463952, 4.327246, 28.854442], [4.465704, 4.325623, 37.020389], [4.50111, 4.289051, 45.198138], [5.746973, 5.649109, 22.904952], [5.736039, 5.617501, 31.066228], [5.735029, 5.617204, 39.232651], [5.753011, 5.679367, 47.382037], [3.173851, 3.055086, 31.066173], [3.174361, 3.05646, 39.232651], [3.180372, 3.044239, 47.395961], [-0.00218, -0.001595, 24.935555], [0.0, 0.0, 33.108709], [0.001607, -0.001522, 41.273108], [2.931423, 2.932016, 24.935544], [2.9305, 2.9305, 33.108709], [2.931572, 2.930747, 41.274214], [2.930931, 2.931595, 0.028904], [0.00118, -0.001495, 29.023378], [0.0, 0.0, 37.191337], [0.003897, -0.003476, 45.356874], [2.931618, 2.929077, 29.023341], [2.9305, 2.9305, 37.191337], [2.926539, 2.932043, 45.358203], [2.958276, 5.832814, 26.983268], [2.954909, 5.835813, 35.150023], [2.960634, 5.835493, 43.31229], [0.143116, 2.786712, 26.986502], [0.139024, 2.790249, 35.150023], [0.139882, 2.782529, 43.31335], [2.898277, 0.031623, 22.875555], [2.906103, 0.024254, 31.065529], [2.906091, 0.025187, 39.232651], [2.911618, 0.025283, 47.415243], [5.72198, 3.069373, 31.068027], [5.721976, 3.070751, 39.232651], [5.693658, 3.039032, 47.338527]]}}, "run_times": ["r²SCAN relaxation of a strained layer in the DFT code, 4 runs (20 atoms): 42 to 198 s each on 16 vCPUs (AMD EPYC, Intel Xeon).", "r²SCAN bands and permittivity of a strained layer in the DFT code, 2 runs (20 atoms): 200 to 286 s each on 16 vCPUs (Intel Xeon).", "r²SCAN, HSE06, dielectric-dependent hybrid and spin–orbit levels of a strained layer in the DFT code, 2 runs (20 atoms): 301 to 312 s each on 16 vCPUs (AMD EPYC, Intel Xeon).", "r²SCAN relaxation of the superlattice (120 atoms): 258 s on 16 vCPUs (Intel Xeon)."]}